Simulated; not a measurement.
{"formula": "Rb2PbO3", "space_group": "Cmc2_1", "property": "spin–orbit splittings at the band edges", "method": {"name": "r²SCAN with spin–orbit coupling", "program": "dft", "known_error": "In our tests on 11 semiconductors with no atom heavier than tellurium, r²SCAN's split-off energies were typically 5% under the measured ones (in Carrier and Wei, arXiv:cond-mat/0403409), while its gaps are usually too narrow, and its spin splittings have had only one test against measurement (Sakano et al., arXiv:1205.3005)."}, "notes": ["The bands, and so the gap, were made self-consistent with spin–orbit coupling, with no atom moved.", "Coordinates of k are in the reciprocal axes of the conventional cell.", "The remaining notes are on the crystal's structure and ground state.", "The gap in r²SCAN is typically 20 to 30% too narrow, by our tests."], "structure": {"cell": {"a": 10.932, "b": 7.411, "c": 6.048}, "sites": [["Rb", "8b", 0.1622, 0.143, 0], ["Pb", "4a", 0, 0.4069, 0.4741], ["O", "4a", 0, 0.1391, 0.4014], ["O", "8b", 0.1295, 0.5216, 0.2343]], "relaxed_in": "r²SCAN", "starting_structure": "a measured one from the Crystallography Open Database"}, "values": {"r²SCAN_gap_without_the_coupling_eV": 1.89, "r²SCAN_gap_with_the_coupling_eV": 1.89, "valence_top_at": "near k = (0.27, 0, 0)", "conduction_bottom_at": "Γ", "valence_spin_splitting_meV": 10, "valence_spin_splitting_coefficient_α_eV_Å": "under 0.05", "conduction_spin_splitting_meV": 0, "conduction_spin_splitting_coefficient_α_eV_Å": "under 0.05"}, "ground_state": {"method": "r²SCAN", "program": "dft", "energy_above_hull_meV_per_atom": 0, "magnetic_order": "none"}, "notes_on_the_results": {"notes": ["Without the coupling, neither edge is a threefold level that lies clear of the other bands, so no split-off energy is given.", "Spins at the valence edge: the band's two branches lie 9.5 meV apart. The edge lies 0.156 Å⁻¹ from Γ, where time reversal makes them meet, and 5.5 meV higher than the band there. Near Γ they have no splitting that is linear in k, or one with a coefficient under 0.05 eV Å.", "Spins at the conduction edge: the band's two branches lie within 1 meV of each other. Near Γ they have no splitting that is linear in k, or one with a coefficient under 0.05 eV Å."]}, "run_times": {"this_property": ["r²SCAN+SOC single point with band energies (12 atoms, 36 k-points, with a search for the band edges): 91 s on 16 vCPUs (AMD EPYC)."]}}